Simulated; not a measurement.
{"formula": "ZrAu5", "space_group": "C2/m", "property": "relaxed structure and formation energy", "method": {"name": "r²SCAN", "program": "our DFT code", "known_error": "On alloys and other crystals with few anions or none in our tests, it missed measured formation enthalpies by 0.05 eV per atom and volumes by 1.5% on average. Its competing phases and elements may have used any of our builds. Put on one zero, their energies agreed within 0.13 meV per atom in nine of ten, but about one magnetic run in fifty ended in another state."}, "notes": ["A learned potential took the relaxation's first steps, and DFT finished it. No distortion of lower symmetry was looked for, except any that an order of spins or orbitals brings, so the crystal may be unstable against one.", "The values with spin–orbit coupling rest on a further run, with no atom moved. All the others leave it out. In our tests on six compounds, our DFT code and VASP differed by 0.01 eV per atom on average in the coupling's effect on the formation energy.", "The hull is built from a list of measured and predicted phases of these elements, in the same method. Most of those were relaxed by a learned potential and then loosely by DFT, which in a few left the potential's cell as it was.", "In our tests the cohesive energies of 22 transition metals missed by 0.4 eV per atom on average, and a compound carries its elements' errors in proportion.", "The states at the Fermi level are averaged over about 0.1 eV.", "A label such as Au1 counts that element's sites, in the structure's order.", "The formation energy is relative to ω-Zr (lower in r²SCAN than its usual form) and fcc Au."], "caution": "Some of these results are doubtful; see the notes after them.", "structure": {"cell": {"a": 9.258, "b": 3.954, "c": 6.249, "beta": 106.85}, "sites": [["Zr", "2a", 0, 0, 0], ["Au", "2c", 0, 0, 0.5], ["Au", "4i", 0.3294, 0, 0.1644], ["Au", "4i", 0.3428, 0, 0.6717]], "relaxed_in": "r²SCAN", "before_relaxation": {"source": "a calculated one from the Alexandria database", "space_group": "C2/m", "cell": {"a": 9.343, "b": 4.016, "c": 6.267, "beta": 107.05}, "sites": [["Zr", "2a", 0, 0, 0], ["Au", "2c", 0, 0, 0.5], ["Au", "4i", 0.3304, 0, 0.164], ["Au", "4i", 0.3412, 0, 0.6718]]}}, "values": {"formation_energy_eV_per_atom": -0.316, "energy_above_hull_meV_per_atom": 71, "cohesive_energy_eV_per_atom": 4.12, "band_gap_eV": 0.0, "states_at_fermi_level_per_eV_per_atom": 0.43, "unenhanced_sommerfeld_coefficient_mJ_per_K2_per_mol_of_atoms": 1.01, "density_g_per_cm3": 16.32, "volume_Å3_per_atom": 18.25, "magnetic_order": "none", "formation_energy_with_spin_orbit_eV_per_atom": -0.329, "band_gap_with_spin_orbit_eV": 0.0, "states_at_fermi_level_with_spin_orbit_per_eV_per_atom": 0.44, "dimensions_of_bonding": 3, "is_polar": false, "nearest_neighbours_Å": {"Au–Au": 2.84, "Zr–Au": 2.9}, "neighbours": {"Zr": "12 Au (4 at 2.90, 6 at 2.92 and 2 at 3.12 Å) [cuboctahedron]", "Au1": "10 Au (4 at 2.84, 4 at 2.98 and 2 at 3.04 Å) and 2 Zr at 3.12 Å [cuboctahedron]", "Au2": "3 Zr (2 at 2.90 and 1 at 2.92 Å) and 9 Au at 2.91 to 3.14 Å [cuboctahedron]", "Au3": "10 Au at 2.84 to 3.14 Å and 2 Zr at 2.92 Å [cuboctahedron]"}, "shortest_distances_of_other_pairs_Å": {"Zr–Zr": 3.95}, "lowest_mixture_of_other_formulas": [{"formula": "ZrAu4", "space_group": "Pnma", "share_of_atoms": 0.833, "formation_energy_eV_per_atom": -0.464, "structure_is_from": "the Materials Project"}, {"formula": "Au", "share_of_atoms": 0.167}], "energy_above_that_mixture_meV_per_atom": 71}, "notes_on_the_results": {"notes": ["Another structure of this formula, one from Alexandria in space group P-62m, lies 17 meV per atom below the crystal. That structure has a formation energy of −0.333 eV per atom and 18.0 Å³ per atom, and is listed with 6 atoms in its primitive cell. On its own mesh of k-points, that structure's gap is zero in r²SCAN.", "No lower state came from starting with parallel or opposed spins."]}, "run_times": {"relaxation_and_ground_state": ["The learned potential PET-MAD, first guess at the structure, which DFT may not use (6 atoms): 19 s on 4 vCPUs (AMD EPYC).", "Our DFT code, r²SCAN single point, 5 runs (6 atoms): from 5 s (288 k-points, light settings) to 16 s (96 k-points, spin-polarised) on 4 vCPUs, summing to 47 s.", "Our DFT code, r²SCAN single point, 5 runs: from 8 s to 22 s (both of those: 12 atoms, 144 k-points, spin-polarised, light settings) on 16 vCPUs, summing to 85 s.", "Our DFT code, r²SCAN relaxation, 2 runs (6 atoms, 6 steps): 19 s (400 k-points) and 32 s (972 k-points) on 16 vCPUs (Intel Xeon).", "Our DFT code, r²SCAN single point with band energies (6 atoms, 480 k-points, bands at 546 k-points): 20 s on 16 vCPUs (Intel Xeon).", "Our DFT code, r²SCAN single point with density of states (6 atoms, 192 k-points, 1,536-point k-mesh for the density of states): 13 s on 16 vCPUs (Intel Xeon).", "Our DFT code, r²SCAN+SOC single point with density of states (6 atoms, 192 k-points, 1,536-point k-mesh for the density of states): 36 s on 16 vCPUs (Intel Xeon).", "Together these used 59 vCPU-minutes."]}}